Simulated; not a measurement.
{"formula": "CoAl2Cl8", "space_group": "C2/c", "property": "effective masses", "method": {"name": "r²SCAN+U+rVV10 without spin–orbit coupling or phonons, as the bare bands' conductivity masses, averaged over each edge's carriers at 300 K", "program": "The DFT code and BoltzTraP2 26.3.1"}, "notes": ["A carrier's mass is the harmonic mean over directions.", "The distance to the next band is the least at one k-point, among the states within 0.1 eV of the edge.", "The moments are held in their order, which a real crystal may have lost at 300 K. Another order, even of nearly the same energy, can halve or double a heavy mass.", "Values are capped at 50 mₑ. A heavier mass is only rough, and the interpolation's noise can make it far too light.", "These masses can depend strongly on the U, and with the same U two codes differed by a quarter in one of our tests. Real carriers in such a crystal may hop as small polarons, which are left out.", "The remaining notes are on the crystal's structure and ground state.", "In our tests on five chlorides and bromides, the gap in r²SCAN with a U was up to 1.5 eV too narrow.", "r²SCAN+U+rVV10 can choose the wrong magnetic order, or give one to a crystal that really has none."], "caution": "Some of these results are doubtful; see the notes after them.", "structure": {"cell": {"a": 16.837, "b": 7.454, "c": 11.563, "beta": 131.39}, "sites": [["Co", "4e", 0, -0.0076, 0.25], ["Al", "8f", 0.089, 0.2528, 0.5347], ["Cl", "8f", 0.0698, 0.2318, 0.1895], ["Cl", "8f", 0.0863, 0.2475, 0.7197], ["Cl", "8f", 0.1556, 0.0084, 0.5254], ["Cl", "8f", 0.1667, 0.4863, 0.5554]], "relaxed_in": "r²SCAN+U+rVV10 (U = 2.3 eV on Co)", "starting_structure": "a calculated one from the Materials Project"}, "values": {"electron_mass_mₑ": "over 50", "electron_masses_by_direction_mₑ": {"along b": "over 50", "at 10° from a": "over 50", "at 10° from the normal to the ab plane": "over 50"}, "electron_density_of_states_mass_mₑ": 22, "effective_density_of_conduction_states_at_300_K_per_cm3": 2.6e+21, "conduction_bottom_at": "Γ", "distance_to_the_next_conduction_band_of_its_spin_eV": 0.64, "hole_mass_mₑ": 6.2, "hole_masses_by_direction_mₑ": {"at 7° from the normal to the ab plane": 4.2, "along b": 6.5, "at 7° from a": 11}, "hole_density_of_states_mass_mₑ": 6.0, "effective_density_of_valence_states_at_300_K_per_cm3": 3.7e+20, "valence_top_at": "Γ", "distance_to_the_next_valence_band_of_its_spin_eV": 0.01}, "ground_state": {"method": "r²SCAN+U+rVV10", "program": "dft", "energy_above_hull_meV_per_atom": 28, "magnetic_order": "antiferromagnetic", "kind_of_order_is_decided_in_this_method": false}, "notes_on_the_results": {"notes": ["Electrons, whose edge lies at Γ: 160 mₑ along b, 2800 at 10° from a and 9800 at 10° from the normal to the ab plane, with a harmonic mean of 440. Their density-of-states mass, with all bands and valleys, is 22.3 mₑ. At the edge's own wavevector, the next band of its spin lies 0.71 eV higher. Among the states within 0.1 eV of the edge, that vertical distance falls to about 0.64 eV.", "The remaining notes are on the crystal's structure and ground state.", "The magnetic order is undecided, since the lowest states are too close to rank with confidence."], "on_the_method": {"known_error": "We have no test on magnets or on bands as narrow as its electrons' and holes', whose masses depend strongly on the functional and the U, and whose real carriers often hop as small polarons."}}, "run_times": {"this_property": ["r²SCAN+U+rVV10 single point with band energies, 6 runs (22 atoms, 75 k-points, spin-polarised): from 30 s (bands at 2 k-points) to 4.1 min (bands at 320 k-points) on 16 vCPUs (AMD EPYC), summing to 13 min.", "BoltzTraP2, band interpolation and Boltzmann transport (22 atoms, 20 bands, 280 irreducible k-points): 7 s on 4 vCPUs (AMD EPYC).", "Together these used 3.5 vCPU-hours."]}}